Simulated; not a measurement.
{"formula": "Zr3Fe8Si", "space_group": "R3m", "property": "magnetocrystalline anisotropy and orbital moments", "method": {"name": "r²SCAN with spin–orbit coupling, in the projected form, by second variation, summed by tetrahedra, without the spins' canting", "program": "dft", "known_error": "On 20 ferromagnetic metals in our tests, given their measured structures and orders, it had the measured easy direction for 16 and the anisotropy constant within a factor of two for 10, but another order can reverse its sign. r²SCAN has no unique form for spins that can tilt. On 60 random magnets with small cells, in the DFT code but with smearing, older PAW data and coarser k-meshes, the spin–orbit part in its multicollinear form, which we trust less, differed from the projected form's by a median of 21%, and had the other sign for 6."}, "notes": ["The anisotropy is for 0 K, and includes the dipolar energy. We haven't tested the orbital moments against measurements.", "An element's sites are numbered as they come in the structure.", "The remaining notes are on the crystal's structure and ground state.", "r²SCAN puts the magnetic metals Cr, Fe and Co too low in energy beside many of their compounds, so one that has been made can seem unstable, most of all where that element is among its competing phases.", "r²SCAN can give a metal moments that are too large, or that the real one lacks, and can choose the wrong order."], "structure": {"cell": {"a": 4.945, "c": 24.149}, "sites": [["Zr", "3a", 0, 0, 0], ["Zr", "3a", 0, 0, 0.1282], ["Zr", "3a", 0, 0, 0.5086], ["Fe", "3a", 0, 0, 0.3152], ["Fe", "3a", 0, 0, 0.8156], ["Fe", "9b", 0.1672, 0.8328, 0.8999], ["Fe", "9b", 0.1675, 0.8325, 0.3977], ["Si", "3a", 0, 0, 0.6314]], "relaxed_in": "r²SCAN", "starting_structure": "a calculated one from the Materials Project"}, "values": {"anisotropy_constant_MJ_per_m3": -0.11, "anisotropy_energy_meV_per_magnetic_atom": -0.015, "easy_plane_at_right_angles_to": "c", "direction_is_clear_of_the_k_point_error": true, "field_that_turns_it_out_of_the_plane_T": 0.26, "spin_magnetisation_T": 1.08, "orbital_moments_μB": {"spins along c": {"Zr1": -0.021, "Zr2": -0.016, "Zr3": -0.017, "Fe1": 0.045, "Fe2": 0.042, "Fe3": 0.045, "Fe4": 0.046}, "spins along a": {"Zr1": -0.023, "Zr2": -0.017, "Zr3": -0.016, "Fe1": 0.047, "Fe2": 0.044, "Fe3": 0.045, "Fe4": 0.044}}}, "ground_state": {"method": "r²SCAN", "program": "dft", "energy_above_hull_meV_per_atom": 122, "magnetic_order": "ferrimagnetic"}, "notes_on_the_results": {"notes": ["Spin–orbit coupling is added to the collinear state by second variation. In r²SCAN the spin moments within atomic spheres are Zr1 −0.64, Zr2 −0.71, Zr3 −0.61, Fe1 2.53, Fe2 2.51, Fe3 2.51, Fe4 2.51 μB. The magnetic atoms are taken to be those of Fe1, Fe2, Fe3 and Fe4.", "The spins lie in the plane at right angles to c. Along c they cost 0.0147 meV per magnetic atom more, so K = −0.110 MJ/m³, to within about 0.022 from the k-points and how they are summed.", "In meV per magnetic atom, the energy along a less that along c is made of −0.0088 from spin–orbit coupling in second variation with smearing, −0.0059 from removing the smearing and +0.0001 from the dipolar fields between the atoms (without a sample's shape). Half the change in each element's spin–orbit energy is Zr −0.0008, Fe −0.0066, Si −0.0004. That splits what two elements cause together equally between them, and would add up to the first part if second order were exact. The shares leave out what removing the smearing adds, so they are at best a rough guide to which element causes the anisotropy.", "Orbital moments are means over a site's atoms, projected on orthogonalised (Löwdin) atomic orbitals, in second variation, and positive where parallel to the atom's spin.", "As a magnet it has no easy axis, and so no magnetic hardness.", "The dipolar part is summed over the spin density of the run without spin–orbit coupling. It leaves out each atom's field on itself, taking an atom to be all the points that lie nearest to it. With touching spheres as the atoms, it would be +0.0004 meV per magnetic atom, in place of +0.0001.", "In its projected form, r²SCAN sees the spin density only along the direction that is being tested, so a tilt of the spins away from that direction has no exchange field. Symmetry lets the spins cant when they lie along some of these directions. The projected form leaves out the energy of that canting, which can exceed the whole anisotropy, and reverse its sign.", "The finest k-mesh has 2,048 points. The directions' energies are summed on it by tetrahedra, which have no smearing but converge more slowly with the k-mesh. The density, the spin and orbital moments and the elements' shares have a Gaussian smearing of 0.1 eV. The PAW data and the cutoff, of 561 eV, are the defaults of the DFT code."]}, "run_times": {"this_property": ["r²SCAN single point (12 atoms, 256 k-points, spin-polarised): 81 s on 4 vCPUs (Intel Xeon).", "NumPy and SciPy, dipolar sum over the spin density: 12 s on 4 vCPUs (Intel Xeon).", "r²SCAN single point with force-theorem magnetic anisotropy, continued from the converged state (12 atoms, 256 k-points, 2,048-point k-mesh for the non-self-consistent bands, spin-polarised): 15 min on 4 vCPUs (Intel Xeon).", "Together these used 68 vCPU-minutes."]}}